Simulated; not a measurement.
{"formula": "Ag8As", "space_group": "I4/mmm", "property": "plasma frequency and Fermi velocity", "method": {"name": "r²SCAN", "program": "The DFT code and BoltzTraP2 26.3.1", "known_error": "In our tests on 28 metals, its plasma frequencies missed the measured ones by 13% in the median and were mostly too high, most of all in the magnets Fe and FeSn, at 1.7 and 2.6 times the measured."}, "notes": ["BoltzTraP2 interpolated the bands from 134 irreducible k-points. The sums over the Fermi surface are at 300 K, without spin–orbit coupling. The plasma frequency is Drude's, unscreened. All electrons are taken to have one mean free path λ, which isn't calculated. Correlations that make electrons heavier are left out."], "structure": {"cell": {"a": 8.725, "c": 4.13}, "sites": [["Ag", "8h", 0.3326, 0.3326, 0], ["Ag", "8i", 0.3344, 0, 0], ["As", "2a", 0, 0, 0]], "relaxed_in": "r²SCAN", "starting_structure": "a calculated one from the Alexandria database"}, "values": {"plasma_frequency_eV": 4.86, "rms_fermi_velocity_1e5_m_per_s": 7.42, "resistivity_times_mean_free_path_1e-16_ohm_m2": 16.5, "lowest_plasma_frequency_eV": 4.81, "highest_plasma_frequency_eV": 4.98, "resistivity_times_mean_free_path_along_best_axis_1e-16_ohm_m2": 15.3, "resistivity_times_mean_free_path_along_worst_axis_1e-16_ohm_m2": 17.1}, "ground_state": {"method": "r²SCAN", "program": "dft", "energy_above_hull_meV_per_atom": 47, "magnetic_order": "none"}, "notes_on_the_results": {"notes": ["The plasma frequency is 4.81 eV in the ab plane and 4.98 along c, with a root mean square of 4.86. On their own k-mesh, these sums have 0.29 states per eV and atom at the Fermi level.", "The resistivity times λ is 17.1 × 10⁻¹⁶ Ω m² in the ab plane and 15.3 along c, with a harmonic mean of 16.5."]}, "run_times": {"this_property": ["r²SCAN single point with band energies (9 atoms, 320 k-points, bands at 78 k-points): 22 s on 4 vCPUs (AMD EPYC).", "r²SCAN single point with band energies, 2 runs (9 atoms, 320 k-points): 8 s (bands at 134 k-points) and 16 s (bands at 320 k-points) on 16 vCPUs (AMD EPYC).", "BoltzTraP2, band interpolation and Boltzmann transport, 2 runs (9 atoms, 4 bands): 7 s (78 irreducible k-points) and 8 s (134 irreducible k-points) on 4 vCPUs (AMD EPYC).", "Together these used 8.9 vCPU-minutes."]}}